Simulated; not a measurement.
{"formula": "Ni5PdSe12", "space_group": "C2/m", "property": "Bader charges", "method": {"name": "r²SCAN+rVV10, with Bader's analysis of the density", "program": "our DFT code", "known_error": "In our tests on over 100 crystals, our DFT code's and VASP's mean charges of an element differed by 0.01 e in the median, and by about 0.3 e at most, in perchlorates, where our DFT code's match a calculation with all the electrons."}, "notes": ["A Bader charge is not an oxidation state: in a salt it's usually smaller, and in an alloy it also counts how the atoms share the space.", "Our own script averages the atoms' charges, and gives any maximum of the density on a bond between two like atoms of a non-metal or metalloid to those atoms.", "Electrons between the atoms, as in an electride, count as an atom's unless the density has a maximum there."], "structure": {"cell": {"a": 6.153, "b": 10.658, "c": 10.637, "beta": 101.05}, "sites": [["Ni", "2a", 0, 0, 0], ["Ni", "4g", 0, 0.3331, 0], ["Ni", "4h", 0, 0.1667, 0.5], ["Pd", "2d", 0, 0.5, 0.5], ["Se", "4i", 0.1108, 0, 0.3785], ["Se", "4i", 0.2954, 0, 0.8839], ["Se", "8j", 0.134, 0.3256, 0.3783], ["Se", "8j", 0.2059, 0.1664, 0.1174]], "relaxed_in": "r²SCAN+rVV10", "starting_structure": "a calculated one from the Alexandria database"}, "values": {"mean_charges_e": {"Ni": 0.49, "Pd": 0.28, "Se": -0.23}, "mean_basin_volumes_Å3": {"Ni": 10.3, "Pd": 15.4, "Se": 22.9}}, "ground_state": {"method": "r²SCAN+rVV10", "program": "our DFT code", "energy_above_hull_meV_per_atom": 16, "magnetic_order": "none"}, "run_times": {"this_property": ["Our DFT code, r²SCAN+rVV10 single point with Bader charges (18 atoms, 320 k-points): 32 s on 16 vCPUs (AMD EPYC)."]}}